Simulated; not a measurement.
{"formula": "Cs2LiRuI6", "space_group": "P-3m1", "property": "band gap", "method": {"name": "HSE06, without phonons or spin–orbit coupling", "program": "dft", "known_error": "In our one test on a magnet of a 4d or 5d metal HSE06's gap was about 2 eV wider than the measured one, and in 44 magnetic insulators of 3d metals it missed by 0.7 eV on average."}, "notes": ["Whether the gap is direct is judged in the zone of the magnetic cell, which is twice as large as the crystal's primitive cell and folds its bands.", "Spin–orbit coupling, which is left out, may narrow this gap.", "In our tests on 207 iodides, it took 0.2 eV off the gap in the median, and up to 0.5.", "An atomic sphere holds only a third to three quarters of a 4d or 5d ion's spin.", "The remaining notes are on the crystal's structure and ground state.", "The magnetic orders were compared without spin–orbit coupling, which is strong on Ru, and can change which is lowest.", "r²SCAN+rVV10 can choose the wrong magnetic order, or give one to a crystal that really has none."], "caution": "The crystal's structure or ground state is in some doubt; see the notes after the results.", "values": {"band_gap_eV": 1.77, "gap_type": "direct", "least_direct_gap_eV": 1.77, "band_gap_with_spin_orbit_eV": null, "sizes_of_the_largest_moments_within_atomic_spheres_μB": {"Ru": 0.88}}, "structure": {"cell": {"a": 7.991, "c": 6.818}, "sites": [["Cs", "2d", "1/3", "2/3", 0.2559], ["Li", "1a", 0, 0, 0], ["Ru", "1b", 0, 0, 0.5], ["I", "6i", 0.1618, 0.8382, 0.7293]], "relaxed_in": "r²SCAN+rVV10", "starting_structure": "a calculated one, made by putting other elements into a structure from the Materials Project or the Crystallography Open Database and relaxing it with the learned potential PET-OMat"}, "ground_state": {"method": "r²SCAN+rVV10", "program": "dft", "energy_above_hull_meV_per_atom": 2, "band_gap_eV": 0.51, "band_gap_with_spin_orbit_eV": 0.48, "magnetic_order": "antiferromagnetic", "kind_of_order_is_decided_in_this_method": false}, "notes_on_the_results": {"notes": ["HSE06 with spin–orbit coupling isn't set up here for magnets. The change that the coupling makes in r²SCAN+rVV10 would leave a gap of 1.74 eV, but what it does to this partly filled shell there needn't hold in HSE06.", "The remaining notes are on the crystal's structure and ground state.", "The magnetic order is undecided, since the states that were compared may fill their orbitals differently.", "In its magnetic order, a distortion strains the crystal by up to 0.8% and shifts atoms by up to 0.03 Å, which is averaged out in the structure that is given.", "The ground state's band edges weren't searched for again with spin–orbit coupling, so its gap with that may be too wide."]}, "run_times": {"this_property": ["HSE06 single point with band energies (20 atoms, 16 k-points, bands at 5 k-points, spin-polarised): 2.4 min on 32 vCPUs (Intel Xeon)."]}}